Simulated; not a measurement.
{"formula": "Sr2CrCl6", "space_group": "P2_1/c", "property": "magnetic ground state among collinear orders", "method": {"name": "r²SCAN+U+rVV10 (U = 1 eV on Cr)", "program": "dft", "known_error": "On oxides and halides with a U in our tests, it told rightly whether a magnet has a net moment or is an antiferromagnet in 158 of 184, missed measured ordered moments by 0.3 μB on average, and gave an order to 10 of 11 that really have none. Its competing phases and elements may have used any of our builds. Put on one zero, their energies agreed within 0.13 meV per atom in nine of ten, but about one magnetic run in fifty ended in another state."}, "notes": ["The moments are spins alone, and a site's is that within a sphere whose radius is about 0.4 of its atom's shortest bond.", "In our tests on five chlorides and bromides, the gap in r²SCAN with a U was up to 1.5 eV too narrow."], "caution": "Some of these results are doubtful; see the notes after them.", "values": {"magnetic_order": "ferromagnetic", "kind_of_order_is_decided_in_this_method": false, "net_moment_μB_per_formula_unit": 4.0, "magnetisation_T": 0.21, "site_moments_μB": {"Cr": 3.42}, "list_of_orders": [{"order": "spins opposed in none of the Cr–Cr pairs at 6.33 Å and half at 6.73 Å", "energy_meV_per_magnetic_atom": 0.0}, {"order": "parallel spins", "energy_meV_per_magnetic_atom": 0}, {"order": "spins opposed in all of the Cr–Cr pairs at 6.33 Å and half at 6.73 Å", "energy_meV_per_magnetic_atom": 0.0}, {"order": "spins opposed in all of the Cr–Cr pairs at 6.33 Å and none at 6.73 Å", "energy_meV_per_magnetic_atom": 0.1}]}, "structure": {"cell": {"a": 6.33, "b": 7.773, "c": 10.987, "beta": 123.94}, "sites": [["Sr", "4e", 0.2857, 0.1145, 0.7409], ["Cr", "2a", 0, 0, 0], ["Cl", "4e", 0.1393, 0.0282, 0.25], ["Cl", "4e", 0.2223, 0.6831, 0.0583], ["Cl", "4e", 0.3736, 0.1573, 0.0516]], "relaxed_in": "r²SCAN+U+rVV10 (U = 1 eV on Cr)", "starting_structure": "a calculated one from the Alexandria database"}, "ground_state": {"method": "r²SCAN+U+rVV10", "program": "dft", "energy_above_hull_meV_per_atom": 1}, "notes_on_the_results": {"notes": ["By their coarse meshes of k-points, the list's energies can be several meV off.", "The lowest orders that were compared lie within 1 meV per magnetic atom of each other, so in this method the crystal would order only below about 10 K, if at all, unless other pairs of spins couple more strongly.", "The magnetic order is undecided, since the lowest states are too close to rank with confidence. One of them has opposed spins and no net moment, and the values are for another.", "This is the lowest state found from six collinear starts. The list's distances and energies, per Cr, are from rougher runs with fewer k-points, on the structure relaxed from parallel spins. With the full k-points, and relaxed only where that promised a gain, the best other state lies within 0.1 meV per Cr of it. The gap depends on the order: in r²SCAN+U+rVV10 and on the same k-points, another state, with opposed spins and no net moment, has a gap that is 0.05 eV wider. The list leaves out further states, from +0.6 up.", "The electrons with a U may settle in several states, and this is the lowest that a search found in this cell."]}}